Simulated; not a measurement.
{"formula": "Mn3NiPt12", "space_group": "P4/mmm", "property": "magnetic ground state among collinear orders", "method": {"name": "r²SCAN", "program": "dft", "known_error": "On metals of V to Ni other than oxides and halides in our tests, it told rightly whether a magnet has a net moment or is an antiferromagnet in 82 of 96, made strong magnets' net moments 14% too large on average, and gave moments to 13 of 22 that have no magnetic order. Its competing phases and elements may have used any of our builds. Put on one zero, their energies agreed within 0.13 meV per atom in nine of ten, but about one magnetic run in fifty ended in another state."}, "notes": ["The moments are spins alone, and a site's is that within a sphere whose radius is about 0.4 of its atom's shortest bond.", "A label such as Mn1 counts that element's sites, in the structure's order.", "The values with spin–orbit coupling rest on a further run, with no atom moved and the spins started along c. All the others leave it out.", "The polarisation is averaged over about 0.1 eV.", "Moments that are too large can reverse the polarisation's sign, as they do in iron.", "In our tests r²SCAN made most magnetic metals' net moments too large, a few by over half. A weak moment can be several times too large, and even a large one may not be real."], "caution": "Some of these results are doubtful; see the notes after them.", "values": {"magnetic_order": "ferromagnetic", "kind_of_order_is_decided_in_this_method": true, "net_moment_μB_per_formula_unit": 15.39, "magnetisation_T": 0.76, "site_moments_μB": {"Mn1": 4.07, "Mn2": 4.05, "Ni": 0.97, "Pt1": 0.23, "Pt2": 0.2, "Pt3": 0.22, "Pt4": 0.21, "Pt5": 0.18}, "spin_polarisation_at_fermi_level_percent": 6, "with_spin_orbit": {"sizes_of_spin_moments_μB": {"Mn": 4.03, "Ni": 0.85, "Pt": 0.16}, "net_spin_moment_μB_per_formula_unit": 14.65}, "without_it_on_the_same_k_points": {"sizes_of_spin_moments_μB": {"Mn": 4.05, "Ni": 0.92, "Pt": 0.17}, "net_spin_moment_μB_per_formula_unit": 14.87}, "list_of_orders": [{"order": "parallel spins", "energy_meV_per_magnetic_atom": 0}, {"order": "spins opposed in none of the Mn1–Mn1 pairs at 3.89 Å, none of the Mn1–Mn2 pairs at 3.94 Å and all of the Mn2–Mn2 pairs at 7.75 Å", "energy_meV_per_magnetic_atom": 15.9}, {"order": "spins opposed in none of the Mn1–Mn1 pairs at 3.89 Å, all of the Mn1–Mn2 pairs at 3.94 Å and none of the Mn2–Mn2 pairs at 7.75 Å", "energy_meV_per_magnetic_atom": 16.5}, {"order": "spins opposed in all of the Mn1–Mn1 pairs at 3.89 Å, none of the Mn1–Mn2 pairs at 3.94 Å and none of the Mn2–Mn2 pairs at 7.75 Å", "energy_meV_per_magnetic_atom": 29}]}, "structure": {"cell": {"a": 3.894, "c": 15.602}, "sites": [["Mn", "1a", 0, 0, 0], ["Mn", "2g", 0, 0, 0.252], ["Ni", "1b", 0, 0, 0.5], ["Pt", "1c", 0.5, 0.5, 0], ["Pt", "1d", 0.5, 0.5, 0.5], ["Pt", "2h", 0.5, 0.5, 0.2518], ["Pt", "4i", 0, 0.5, 0.1259], ["Pt", "4i", 0, 0.5, 0.3773]], "relaxed_in": "r²SCAN", "starting_structure": "a calculated one from the Alexandria database"}, "ground_state": {"method": "r²SCAN", "program": "dft", "energy_above_hull_meV_per_atom": 8}, "notes_on_the_results": {"notes": ["By their coarse meshes of k-points, the list's energies can be several meV off.", "This is the lowest state found from 15 collinear starts. The list's distances and energies, per Mn or Ni atom, are from rougher runs with fewer k-points, on the structure relaxed from parallel spins. With the two compared states relaxed and with the full k-points, the best other state lies 11.0 meV per Mn or Ni atom higher. The list leaves out further states, from +19.1 up."]}}